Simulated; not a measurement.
{"formula": "CsNiNbO2F4", "space_group": "C2", "property": "orbital make-up of the electronic states", "method": {"name": "r²SCAN+U (U = 2.4 eV on Ni), with Löwdin's projections of the states", "program": "our DFT code", "known_error": "In our tests on eleven compounds of Cr to Ni, VASP's U, which acts on other orbitals than our DFT code's, gave the d states 1 to 9 points more of the valence edge, in one made the lowest empty state another band's, and moved the d states' centre up by up to 0.4 eV and the anion's p down by up to 0.6 in the five where those were compared, while another choice of orbitals often changes a share by 10 to 60% of itself."}, "notes": ["Our DFT code projects the states on free atoms' orbitals, made orthogonal by Löwdin's method, and our own script averages over energy, so counts and shares are approximate.", "A shell's centre is the mean energy of the middle 80% of its filled states, over all its element's atoms, and its marks are the means around their 10% and 90% points. Its count includes its share of the bonds, so a formally empty shell has one too.", "What a shell has below the lowest energy that is counted, as in the 2s bands of N, O and F, is left out, so its count can be short.", "Energies are from the valence-band top, and states are counted down to −12 eV, or −17 for Cs 5p. A shell may have gaps between its marks, so its centre is a mean and needn't be a level. Weight in a distant band can pull a mark far out, and the centre too.", "The U lowers the filled states of the shell that it acts on and raises the empty ones, so these figures depend on its size.", "The shares of the highest filled and the lowest empty state are means over any states that are degenerate with them. Those within 0.3 eV can differ, since a flatter band nearby can outweigh that state.", "The rest of the states lies in shells that aren't named, such as most elements' outer s, or in no orbital, as between the atoms. Most metals' empty p shells aren't projected on, so their neighbours' counts and shares take in part of that weight.", "The empty d shell of Cs isn't projected on, so the other atoms' shares take in part of that weight.", "These states are calculated without spin–orbit coupling, which would split Cs 5p.", "The remaining notes are on the crystal's structure and ground state.", "In our tests on five chlorides and bromides, the gap in r²SCAN with a U was up to 1.5 eV too narrow. We have tested no fluoride, whose gap may be several eV too narrow.", "r²SCAN+U can choose the wrong magnetic order, or give one to a crystal that really has none."], "values": {"filled_shells": {"Cs 5p": {"electrons_per_atom": 6.0, "centre_eV": -6.26, "lower_mark_eV": -6.4, "upper_mark_eV": -5.4}, "Ni 3d": {"electrons_per_atom": 8.1, "centre_eV": -1.8, "lower_mark_eV": -4.7, "upper_mark_eV": -0.3}, "Nb 4d": {"electrons_per_atom": 2.4, "centre_eV": -3.77, "lower_mark_eV": -5.6, "upper_mark_eV": -1.4}, "O 2p": {"electrons_per_atom": 4.8, "centre_eV": -2.05, "lower_mark_eV": -4.5, "upper_mark_eV": -0.6}, "F 2p": {"electrons_per_atom": 5.7, "centre_eV": -3.41, "lower_mark_eV": -5.3, "upper_mark_eV": -1.3}}, "shares_within_0.3_eV_of_the_valence_band_top_percent": {"Ni 3d": 51, "F 2p": 29, "O 2p": 17, "Nb 4d": 2, "the rest": 2}, "shares_within_0.3_eV_of_the_conduction_band_bottom_percent": {"Nb 4d": 77, "O 2p": 10, "F 2p": 7, "Ni 3d": 3, "the rest": 3}, "shares_of_the_highest_filled_state_percent": {"Ni 3d": 51, "F 2p": 34, "O 2p": 12, "Nb 4d": 2, "the rest": 2}, "shares_of_the_lowest_empty_state_percent": {"Nb 4d": 78, "O 2p": 8, "F 2p": 7, "Ni 3d": 5, "the rest": 2}}, "structure": {"cell": {"a": 10.402, "b": 10.599, "c": 7.389, "beta": 134.72}, "sites": [["Cs", "2a", 0, 0, 0], ["Cs", "2b", 0, 0.2597, 0.5], ["Ni", "4c", 0.0007, 0.6202, 0.7519], ["Nb", "4c", 0.2427, 0.3778, 0.2602], ["O", "2a", 0, 0.3072, 0], ["O", "2b", 0, 0.9089, 0.5], ["O", "4c", 0.1894, 0.4966, 0.3683], ["F", "2a", 0, 0.6928, 0], ["F", "2b", 0, 0.5535, 0.5], ["F", "4c", 0.2014, 0.4887, 1.0034], ["F", "4c", 0.202, 0.7403, 0.8903], ["F", "4c", 0.2048, 0.7433, 0.5062]], "relaxed_in": "r²SCAN+U (U = 2.4 eV on Ni)", "starting_structure": "a calculated one from the Materials Project"}, "ground_state": {"method": "r²SCAN+U", "program": "our DFT code", "energy_above_hull_meV_per_atom": 2, "magnetic_order": "antiferromagnetic"}, "notes_on_the_results": {"notes": ["The highest energy at which Cs 5p holds most of the states is −6.09 eV, with no empty range between that and the next filled states."]}, "run_times": {"this_property": ["Our DFT code, r²SCAN+U single point with density of states (36 atoms, 48 k-points, 384-point k-mesh for the density of states, spin-polarised): 9.0 min on 16 vCPUs (Intel Xeon)."]}}